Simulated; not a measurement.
{"formula": "Cs3K3MnCl8", "space_group": "R-3m", "property": "Bader charges", "method": {"name": "r²SCAN+U+rVV10 (U = 1.7 eV on Mn), with Bader's analysis of the density", "program": "our DFT code", "known_error": "In our tests on over 100 crystals, our DFT code's and VASP's mean charges of an element differed by 0.01 e in the median, and by about 0.3 e at most, in perchlorates, where our DFT code's match a calculation with all the electrons."}, "notes": ["A Bader charge is not an oxidation state: in a salt it's usually smaller, and in an alloy it also counts how the atoms share the space.", "Our own script averages the atoms' charges, and gives any maximum of the density on a bond between two like atoms of a non-metal or metalloid to those atoms.", "The remaining notes are on the crystal's structure and ground state.", "In our tests on five chlorides and bromides, the gap in r²SCAN with a U was up to 1.5 eV too narrow.", "r²SCAN+U+rVV10 can choose the wrong magnetic order, or give one to a crystal that really has none."], "caution": "The crystal's structure or ground state is in some doubt; see the notes after the results.", "structure": {"cell": {"a": 8.85, "c": 23.604}, "sites": [["Cs", "9d", 0.5, 0, 0.5], ["K", "9e", 0.5, 0, 0], ["Mn", "3a", 0, 0, 0], ["Cl", "6c", 0, 0, 0.2606], ["Cl", "18h", 0.1397, 0.8603, 0.0622]], "relaxed_in": "r²SCAN+U+rVV10 (U = 1.7 eV on Mn)", "starting_structure": "a calculated one from the Alexandria database"}, "values": {"mean_charges_e": {"Cs": 0.86, "K": 0.86, "Mn": 1.47, "Cl": -0.83}, "mean_basin_volumes_Å3": {"Cs": 37.9, "K": 21.4, "Mn": 11.9, "Cl": 35.4}}, "ground_state": {"method": "r²SCAN+U+rVV10", "program": "our DFT code", "energy_above_hull_meV_per_atom": 59, "magnetic_order": "ferromagnetic", "kind_of_order_is_decided_in_this_method": false}, "notes_on_the_results": {"notes": ["The basins leave out 11% of the cell, where the density is under 0.001 electrons per bohr³.", "The remaining notes are on the crystal's structure and ground state.", "The magnetic order is undecided, since the lowest states are too close to rank with confidence. The spins lie 8.9 Å or more apart and hardly couple, so they would be paramagnetic at all but the lowest temperatures.", "The gap depends on the order: in r²SCAN+U+rVV10 and on the same k-points, another state, with opposed spins and no net moment, has a gap that is 0.10 eV wider."]}, "run_times": {"this_property": ["Our DFT code, r²SCAN+U+rVV10 single point with Bader charges (15 atoms, 108 k-points, spin-polarised): 43 s on 16 vCPUs (Intel Xeon)."]}}